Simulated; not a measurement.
{"material": "amorphous Nb₂O₅", "defect": "N in place of O", "method": "These results are calculated by density functional theory, in the hybrid HSE06 unless a key names another functional. The film is modelled by 6 periodic cells, with no surface, which were chosen from 8 for a low energy and a wide gap. First the learned potential PET-MAD-S 1.6 quenched them from the melt at about 60 K/ps, with springs to keep hot anions from pairing. r²SCAN then aged each by keeping whichever of over 100 local disturbances lowered it, and r²SCAN+rVV10 relaxed it to zero stress. Plain r²SCAN then relaxed its atoms once more. Each site is a random O atom of a cell. The film only relaxes about the defect, and isn't melted or annealed with it, so an impurity that was there during growth may be bonded otherwise. Our plane-wave PAW DFT code relaxed each charge at fixed volume and spin, first in r²SCAN (500 eV) from distorted starts and from the neighbouring charges' structures, and then in HSE06 (450 eV) from the best of those, at Γ. Spin–orbit coupling and zero-point motion are left out. Charged cells have Kumagai and Oba's correction, and vertical levels that of Gake et al., both in our own code, with the film's dielectric constants from perturbation theory in r²SCAN, at Γ in one to three of its cells.", "known_error": "In our tests, mostly on vacancies, H and main-group guests in oxides and nitrides, a site's thermodynamic level in HSE06 moved by 0.05 eV in VASP at the same structures (root mean square), by 0.2 in a cell four times as large, and by 0.2 with 60% more starts, which moved a mean of six sites by 0.1. Most hardly moved, and a few by 1 eV or more. Those starts moved HSE06's vertical levels by 0.4 eV, and formation energies in both HSE06 and r²SCAN by 0.2, apart from two sites in Si₃N₄. Where we compared them, HSE06's gaps of such cells lay from about 1.5 eV under measured ones (SiO₂ and AlN) to about 1 over (Nb₂O₅), so whether a level near an edge is in a real film's gap isn't settled.", "check_against_measurements": "In HSE06, eleven vertical levels in amorphous oxides were 0.9 eV from measured absorption, photoemission and detrapping energies (root mean square), which misses our bar of 0.6, though an absorption also has the attraction that these leave out. The error in a change was 1.2 eV, against 2.1 for predicting none. HSE06's thermodynamic levels in two silicate glasses failed against redox potentials in melts: under 80% of pairs were in order, and changes were worse than predicting none. A melt compensates each charge and these cells don't, and the errors follow the defect's charge, by about 1 eV for each unit.", "warnings": ["Some of these results are doubtful; see the notes after them."], "definitions": "A level is the Fermi level at which two relaxed charges are equal in energy, whatever barrier lies between them. A vertical level keeps the atoms of its first charge, and has no attraction between electron and hole. Each method's edges are its own highest filled and lowest empty levels of the same cell with nothing added. They can be tail states, and they and the film's own traps can lie on the miscoordinated atoms that a fast quench leaves. U is the level at which a charge gains an electron less that at which it loses one. It is given only at sites where every carrier is on or beside the defect, so its mean needn't be the difference of the mean levels. A carrier counts as spread if under about half of it lies in a sphere of 15 atoms' volume. So small a cell can't hold a shallow, hydrogen-like state. A state with no unpaired electron is spin-restricted. Each method has its own state of each charge, which is the lowest that it found, except that one with a spread carrier has to be 0.7 eV lower to count, and one with a carrier trapped elsewhere 0.5 eV. Charges that weren't tried can be lower, as the film itself can trap further carriers. A bond is any contact within 0.45 Å of the covalent radii's sum that no third atom bridges at over 80°. Formation energies have the Fermi level at the method's own valence edge, and exchange atoms with N₂ molecules and O₂ molecules. They leave out what the glass itself gained, where undoing the defect shows a gain. An atom's spin or share is that in its Voronoi cell.", "charges_tried": ["+1", "0", "−1"], "site": "1 of 6", "place_angstrom": [11.55, 9.89, 8.91], "bonds_of_the_O_that_was_there_in_r2scan": "Nb at 1.83, Nb at 2.02 Å", "the_host_cells_atoms_by_number_of_bonds_in_r2scan": {"Nb": {"5": 5, "6": 20, "7": 5}, "O": {"2": 46, "3": 28, "4": 1}}, "structure_before_relaxing_made_from_the_r2scan_host": {"lattice_angstrom": [[11.512, -0.015, 0.574], [-0.01, 10.748, 0.64], [0.573, 0.649, 11.351]], "positions_angstrom": {"Nb1": [6.66, 9.51, 2.52], "Nb2": [5.42, 9.87, 7.7], "Nb3": [1.35, 2.4, 8.86], "Nb4": [9.35, 10.82, 0.12], "Nb5": [4.85, 7.41, 5.69], "Nb6": [8.28, 1.23, 5.79], "Nb7": [1.37, 9.52, 9.82], "Nb8": [2.93, 7.28, 12.13], "Nb9": [1.31, 6.14, 6.34], "Nb10": [6.07, 6.37, 10.17], "Nb11": [9.18, 4.32, 4.48], "Nb12": [0.21, 3.39, 5.44], "Nb13": [8.45, 7.42, 4.72], "Nb14": [11.64, 7.8, 3.93], "Nb15": [4.45, 2.54, 7.27], "Nb16": [4.84, 9.69, 11.32], "Nb17": [7.38, 2.85, 9.11], "Nb18": [4.88, 6.33, 2.7], "Nb19": [8.22, 8.67, 9.58], "Nb20": [0.41, 5.66, 10.1], "Nb21": [8.89, 1.68, 2.22], "Nb22": [4.58, 11.41, 5.07], "Nb23": [0.83, 11.32, 3.8], "Nb24": [3.16, 1.67, 0.41], "Nb25": [9.33, 5.88, 8.01], "Nb26": [3.36, 6.82, 8.75], "Nb27": [10.09, 7.29, 0.98], "Nb28": [10.92, 9.35, 7.28], "Nb29": [5.66, 3.29, 1.01], "Nb30": [5.6, 3.68, 4.57], "O31": [0.55, 2.57, 7.08], "O32": [9.12, 7.92, 11.44], "O33": [4.17, 7.73, 4.01], "O34": [11.04, 6.0, 12.29], "O35": [8.21, 5.82, 3.73], "O36": [5.47, 10.42, 3.51], "O37": [7.19, 9.56, 8.24], "O38": [9.99, 12.15, 1.37], "O39": [10.49, 0.82, -1.7], "O40": [3.96, 7.71, 1.37], "O41": [9.75, 2.8, 5.75], "O42": [4.13, 2.53, 5.24], "O43": [11.93, 7.79, 10.79], "O44": [4.77, 5.55, 8.98], "O45": [2.79, 2.76, 10.28], "O46": [1.93, 0.61, 9.08], "O47": [2.37, 6.08, 10.71], "O48": [7.7, 6.59, 9.14], "O49": [9.35, 10.58, 6.9], "O50": [2.84, 3.19, 7.82], "O51": [5.41, 2.15, 3.33], "O52": [1.75, 4.51, 5.46], "O53": [2.94, 11.13, 4.53], "O54": [3.98, 11.17, 11.95], "O55": [4.82, 10.13, 9.47], "O56": [0.87, 9.41, 3.04], "O57": [3.27, 6.6, 6.67], "O58": [9.48, 3.37, 2.92], "O59": [10.19, 8.12, 5.31], "O60": [9.85, 7.58, 2.89], "O61": [4.17, 11.39, 7.31], "O62": [8.54, 4.27, 8.42], "O63": [0.89, 2.18, 4.26], "O64": [4.3, 7.54, 10.4], "O65": [8.35, 1.92, 10.3], "O66": [7.4, 3.32, 4.95], "O67": [10.93, 4.8, 4.67], "O68": [11.14, 9.9, 11.85], "O69": [8.16, 10.55, 1.92], "O70": [0.44, 10.28, 5.51], "O71": [10.45, 5.92, 9.6], "O72": [6.74, 7.34, 5.71], "O73": [7.89, 1.93, 7.56], "O74": [4.99, 5.6, 4.65], "O75": [9.43, 8.01, 8.16], "O76": [6.58, 8.27, 10.51], "O77": [-0.81, 0.88, 2.57], "O78": [0.7, 6.99, 1.65], "O79": [1.66, 5.92, 8.36], "O80": [6.46, 0.56, 5.78], "O81": [6.72, 4.38, 10.44], "O82": [8.93, 10.21, 10.26], "O83": [5.55, 2.26, 8.82], "O84": [5.95, 6.1, 12.02], "O85": [4.77, 9.42, 5.85], "O86": [6.32, 7.53, 2.49], "O87": [0.52, 3.81, 9.87], "O88": [3.72, 3.36, 1.14], "O89": [3.06, 5.69, 2.24], "O90": [4.96, 7.95, 7.81], "O91": [5.75, 4.5, 2.75], "O92": [1.84, 1.26, 1.68], "O93": [11.93, 7.75, 7.34], "O94": [2.58, 9.11, 11.28], "O95": [8.25, 1.01, 3.88], "O96": [8.87, 5.9, 6.17], "O97": [5.19, 1.59, 0.39], "O98": [5.5, 3.93, 6.63], "O99": [2.48, 8.59, 8.67], "O100": [11.13, 5.18, 7.26], "O101": [6.44, 10.24, 12.13], "O102": [7.82, 9.0, 4.05], "O103": [1.27, 6.96, 4.52], "O104": [7.43, 2.61, 1.48], "N105": [11.55, 9.89, 8.91]}}, "gap_in_hse06_ev": 4.23, "gap_in_r2scan_ev": 3.12, "levels": [{"charges": "+1/0", "above_valence_edge_in_hse06_ev": 2.84, "below_conduction_edge_in_hse06_ev": 1.39, "above_valence_edge_in_r2scan_ev": 1.84}, {"charges": "0/−1", "above_valence_edge_in_hse06_ev": 1.44, "below_conduction_edge_in_hse06_ev": 2.79, "above_valence_edge_in_r2scan_ev": 0.84}, {"charges": "+1/−1", "above_valence_edge_in_hse06_ev": 2.14, "below_conduction_edge_in_hse06_ev": 2.09, "above_valence_edge_in_r2scan_ev": 1.34}], "vertical_levels": [{"from_charge": "0", "to_charge": "+1", "above_valence_edge_in_hse06_ev": 0.41, "below_conduction_edge_in_hse06_ev": 3.82}, {"from_charge": "0", "to_charge": "−1", "above_valence_edge_in_hse06_ev": 2.91, "below_conduction_edge_in_hse06_ev": 1.32}, {"from_charge": "−1", "to_charge": "0", "above_valence_edge_in_hse06_ev": 0.35, "below_conduction_edge_in_hse06_ev": 3.88}], "u_by_charge_in_hse06_ev": {"0": -1.4}, "states_in_hse06": [{"charge": "+1", "unpaired_electrons": 0, "carriers": "on or beside the defect", "lowest_of_the_charges_tried_at_fermi_levels": "below 2.14 eV", "formation_energy_in_hse06_ev": 2.54, "formation_energy_in_r2scan_ev": 3.34, "correction_included_in_hse06_ev": 0.04, "bonds_of_the_added_N": "O at 1.40, Nb at 1.90, Nb at 2.17 Å", "new_bonds_between_anions": ["O93–N105 at 1.40 Å"], "other_minima": [{"uncorrected_energy_over_this_in_hse06_ev": 0.76, "unpaired_electrons": 2}], "unpaired_electrons_tried_in_either_method": [0, 2], "starts": {"HSE06": 2, "r²SCAN": 14}, "largest_force_ev_per_angstrom": 0.02, "relaxed_positions_of_atoms_that_moved_over_0.15_angstrom": {"Nb2": [5.58, 9.7, 7.72], "Nb3": [1.16, 2.36, 8.87], "Nb4": [9.22, 10.81, 0.25], "Nb7": [1.68, 9.47, 9.47], "Nb14": [11.66, 8.25, 4.03], "Nb19": [8.33, 8.6, 9.67], "Nb20": [0.46, 5.75, 9.96], "Nb21": [8.89, 1.85, 2.17], "Nb22": [4.52, 11.32, 5.2], "Nb23": [0.89, 11.36, 3.6], "Nb24": [3.11, 1.79, 0.33], "Nb26": [3.51, 6.72, 8.74], "Nb27": [10.2, 7.39, 1.07], "Nb28": [10.59, 9.32, 6.99], "O31": [0.35, 2.82, 7.17], "O32": [9.23, 7.89, 11.54], "O33": [4.03, 7.61, 4.02], "O34": [11.32, 6.16, 12.23], "O36": [5.43, 10.27, 3.63], "O37": [7.32, 9.47, 8.3], "O38": [9.83, 12.36, 1.26], "O39": [10.51, 0.67, -1.6], "O43": [11.93, 8.21, 10.83], "O45": [2.4, 2.45, 10.34], "O46": [1.88, 0.52, 8.61], "O47": [2.37, 6.32, 10.55], "O49": [9.51, 10.85, 7.02], "O50": [2.79, 3.06, 7.86], "O51": [5.62, 1.93, 3.66], "O54": [4.09, 11.31, 11.79], "O55": [5.02, 10.1, 9.45], "O56": [1.07, 9.67, 2.63], "O59": [10.07, 8.03, 5.47], "O60": [10.08, 7.62, 3.03], "O61": [4.42, 11.37, 7.32], "O63": [0.81, 1.93, 4.5], "O64": [4.47, 7.46, 10.34], "O65": [8.21, 1.83, 10.17], "O68": [10.76, 10.04, 12.29], "O69": [8.0, 10.82, 1.95], "O70": [0.14, 9.84, 4.82], "O71": [10.46, 6.13, 9.59], "O72": [6.78, 7.48, 5.64], "O73": [7.64, 2.04, 7.43], "O74": [5.22, 5.62, 4.59], "O76": [6.73, 8.26, 10.57], "O77": [-0.66, 1.12, 2.33], "O78": [0.87, 7.28, 1.7], "O80": [6.67, 0.23, 5.72], "O83": [5.45, 2.4, 8.93], "O84": [6.13, 6.16, 12.08], "O87": [0.46, 3.95, 9.76], "O88": [3.72, 3.54, 0.3], "O90": [5.2, 7.81, 7.78], "O91": [5.32, 4.27, 2.72], "O92": [2.05, 1.65, 1.82], "O93": [12.22, 8.1, 7.46], "O94": [2.78, 9.18, 11.06], "O95": [8.45, 1.06, 3.88], "O97": [5.05, 1.61, 0.92], "O99": [2.89, 8.56, 8.47], "O100": [11.13, 5.52, 7.22], "O102": [7.99, 8.98, 3.83], "O103": [1.14, 7.15, 4.52], "O104": [7.41, 2.81, 1.47], "N105": [12.02, 9.25, 8.23]}}, {"charge": "0", "unpaired_electrons": 1, "carriers": "on or beside the defect", "formation_energy_in_hse06_ev": 5.39, "formation_energy_in_r2scan_ev": 5.17, "bonds_of_the_added_N": "Nb at 1.89, Nb at 2.07 Å", "atoms_with_most_spin": [{"atom": "N105", "spin": 0.81}, {"atom": "O93", "spin": 0.12, "from_the_added_atom_angstrom": 2.5, "bonds": "Nb at 1.88, Nb at 1.94 Å"}], "other_minima": [{"uncorrected_energy_over_this_in_hse06_ev": 1.11, "unpaired_electrons": 1}], "unpaired_electrons_tried_in_either_method": [1], "starts": {"HSE06": 2, "r²SCAN": 16}, "largest_force_ev_per_angstrom": 0.022, "relaxed_positions_of_atoms_that_moved_over_0.15_angstrom": {"Nb2": [5.58, 9.75, 7.69], "Nb3": [1.29, 2.26, 8.89], "Nb4": [9.26, 10.75, 0.3], "Nb7": [1.61, 9.74, 9.56], "Nb8": [2.89, 7.47, 12.09], "Nb12": [0.12, 3.25, 5.5], "Nb14": [11.62, 8.15, 4.05], "Nb19": [8.34, 8.6, 9.67], "Nb20": [0.48, 5.6, 9.93], "Nb21": [8.88, 1.85, 2.16], "Nb23": [0.86, 11.29, 3.63], "Nb28": [10.81, 9.21, 7.12], "O31": [0.32, 2.57, 7.26], "O33": [4.02, 7.67, 4.01], "O34": [11.33, 6.12, 12.18], "O36": [5.42, 10.31, 3.62], "O37": [7.31, 9.46, 8.29], "O38": [9.83, 12.35, 1.23], "O39": [10.97, 0.2, -1.29], "O43": [11.87, 8.52, 11.03], "O45": [2.47, 2.62, 10.39], "O46": [2.38, 0.67, 8.64], "O47": [2.31, 6.38, 10.54], "O49": [9.49, 10.68, 6.92], "O51": [5.54, 2.0, 3.59], "O54": [4.11, 11.35, 11.78], "O55": [5.01, 10.11, 9.42], "O56": [0.97, 9.61, 2.64], "O59": [10.03, 8.05, 5.4], "O60": [10.05, 7.44, 3.06], "O61": [4.44, 11.41, 7.31], "O63": [0.72, 1.86, 4.53], "O65": [8.33, 1.87, 10.15], "O67": [10.91, 4.63, 4.78], "O68": [10.41, 9.97, 12.59], "O69": [7.92, 10.92, 1.95], "O70": [0.25, 9.74, 4.9], "O71": [10.54, 6.14, 9.59], "O72": [6.74, 7.51, 5.61], "O73": [7.68, 1.97, 7.45], "O74": [5.13, 5.64, 4.61], "O77": [-0.67, 1.07, 2.35], "O78": [0.82, 7.25, 1.69], "O80": [6.64, 0.23, 5.67], "O82": [9.08, 10.17, 10.27], "O83": [5.49, 2.4, 8.91], "O84": [6.1, 6.2, 12.03], "O87": [0.38, 3.81, 9.73], "O88": [3.71, 3.56, 0.48], "O89": [3.07, 5.74, 2.08], "O91": [5.39, 4.34, 2.71], "O92": [2.05, 1.55, 1.84], "O94": [2.78, 9.27, 11.13], "O95": [8.42, 1.1, 3.87], "O97": [5.13, 1.64, 0.82], "O99": [2.59, 8.57, 8.55], "O102": [7.99, 8.97, 3.76], "O103": [1.13, 7.02, 4.47], "O104": [7.44, 2.88, 1.48], "N105": [11.81, 9.93, 8.54]}}, {"charge": "−1", "unpaired_electrons": 0, "lowest_of_the_charges_tried_at_fermi_levels": "above 2.14 eV", "formation_energy_in_hse06_ev": 6.83, "formation_energy_in_r2scan_ev": 6.01, "correction_included_in_hse06_ev": 0.02, "bonds_of_the_added_N": "Nb at 1.84, Nb at 1.84 Å", "unpaired_electrons_tried_in_either_method": [0, 2], "starts": {"HSE06": 1, "r²SCAN": 9}, "largest_force_ev_per_angstrom": 0.028, "relaxed_positions_of_atoms_that_moved_over_0.15_angstrom": {"Nb7": [1.22, 9.57, 9.68]}}], "notes_on_the_results": {"warnings": ["A later check found that this learned potential's quench tends to leave Nb₂O₅ too open. We haven't tested how that affects the defects."]}}